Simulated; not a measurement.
{"material": "amorphous Zr₀.₉La₀.₁O₁.₆₇N₀.₁₉ on GaN", "family": "amorphous insulators on GaN and silicon carbide", "design": {"channel": "GaN", "host": "Zr", "guest": "La", "share": 0.1, "nitrogen": 0.1}, "what": "one cell of amorphous Zr₀.₉La₀.₁O₁.₆₇N₀.₁₉", "formula": "La4Zr31N6O59", "method": "Quenched from the melt with the learned potential PET-MAD, which also gave the vibrations, and relaxed with its cell in r²SCAN (our DFT code). The gap with vibrations is from one snapshot, so its difference from the gap at rest is noisy. A gap is at Γ. It passes over one filled level for every 20 anions, and up to as many empty ones that are spread over fewer than ten atoms. The optical permittivity is from r²SCAN in VASP.", "check_against_measurements": {"summary": "Barriers for holes were compared with 18 photoemission values from three groups, mostly of simple oxides on GaN. A change of insulator within one group's values was 0.63 eV off, against 1.03 eV for predicting no change, but among the metal oxides alone it was hardly better than predicting no change. Barriers for electrons failed the same check (1.6 eV off, no better than no change), and oxynitrides, the interface's own dipole and the other properties are unchecked.", "properties": {"barrier for holes": {"bar": "missed, with an error in a change of 0.63 eV, where 0.5 was allowed and predicting no change gives 1.03", "least_change_taken_as_resolved": "0.65 eV"}}, "failed": {"barrier for electrons": "an error in a change of 1.63 eV, against a bar of 0.50 and 1.60 for predicting no change"}}, "known_limit": "Against 12 measured cases on GaN and SiC, ten of this method's conduction edges were within about 0.8 eV, as often high as low. MgO's was about 3 eV too low, and that of an oxide of Al and Ti 1.5 eV too high. So a change in the barrier for electrons between insulators was no better than predicting none.", "caveats": ["By our own rule, a cell is partly crystallised if its cations' strongest Bragg peak is over half a perfect crystal's. Glassy ones have 0.15 to 0.4 of it, and some lie between.", "The hybrid's gaps of these glasses can miss those of real films by about 2 eV either way. Silica's is 9.9 eV against a measured 8.9 (Afanas'ev and Stesmans, 2000), and MgO's barriers on GaN are 2.3 eV for holes and 0.1 for electrons, against a measured 1.2 and 2.8 (Supardan and colleagues, 2019)."], "quench_ps": 14.4, "partly_crystallised": false, "density_g_cm3": 5.492, "optical_permittivity_zz": 4.786, "gap_ev": {"r2scan": 3.566, "hse06": 4.499, "dielectric_dependent_pbe0": 4.9, "dielectric_dependent_pbe0_with_vibrations": 4.953}, "cations": {"La": {"anions_around": 7.25, "median_bond_angstrom": 2.459}, "Zr": {"anions_around": 6.613, "median_bond_angstrom": 2.154}}, "largest_force_left_ev_angstrom": 0.066, "structure_from_learned_potential": {"lattice_angstrom": [[10.998, 0.0, 0.0], [0.0, 10.998, 0.0], [0.0, 0.0, 10.998]], "sites_fractional": [["La", 0.6676, 0.4827, 0.4771], ["O", 0.5838, 0.1027, 0.3481], ["O", 0.8965, 0.7834, 0.2899], ["O", 0.4854, 0.0885, 0.5678], ["Zr", 0.7626, 0.2043, 0.266], ["Zr", 0.6316, 0.3035, 0.7365], ["Zr", 0.0326, 0.7152, 0.1542], ["Zr", 0.9329, 0.9584, 0.3488], ["O", 0.6079, 0.7274, 0.8706], ["O", 0.1414, 0.1508, 0.1926], ["O", 0.8691, 0.3351, 0.1864], ["Zr", 0.048, 0.0273, 0.072], ["O", 0.4048, 0.7312, 0.9854], ["O", 0.9286, 0.4069, 0.8732], ["O", 0.3564, 0.2476, 0.2773], ["Zr", 0.5908, 0.1506, 0.9874], ["Zr", 0.4754, 0.5889, 0.872], ["N", 0.0992, 0.0225, 0.4312], ["Zr", 0.4523, 0.7007, 0.4962], ["Zr", 0.7889, 0.0255, 0.7843], ["O", 0.1096, 0.7143, 0.3677], ["O", 0.6805, 0.9051, 0.6622], ["O", 0.513, 0.2041, 0.8308], ["O", 0.833, 0.6623, 0.1052], ["Zr", 0.4228, 0.6553, 0.1545], ["Zr", 0.0787, 0.9609, 0.6145], ["O", 0.5349, 0.3351, 0.5819], ["O", 0.3374, 0.011, 0.3033], ["Zr", 0.2118, 0.5583, 0.3263], ["Zr", 0.973, 0.233, 0.8406], ["La", 0.3008, 0.1714, 0.8302], ["O", 0.3818, 0.7736, 0.3107], ["O", 0.2593, 0.3642, 0.7392], ["O", 0.2835, 0.2529, 0.5108], ["Zr", 0.4844, 0.3786, 0.1712], ["Zr", 0.5152, 0.9227, 0.2731], ["O", 0.2221, 0.0381, 0.0058], ["Zr", 0.987, 0.7418, 0.8641], ["O", 0.0469, 0.6201, 0.9905], ["N", 0.2457, 0.8446, 0.5418], ["Zr", 0.7237, 0.7008, 0.2502], ["O", 0.3983, 0.4985, 0.0188], ["O", 0.0215, 0.3257, 0.6653], ["O", 0.792, 0.3146, 0.4104], ["O", 0.3131, 0.5858, 0.8021], ["Zr", 0.939, 0.677, 0.453], ["Zr", 0.2312, 0.6902, 0.6687], ["O", 0.2274, 0.667, 0.1628], ["O", 0.0026, 0.2476, 0.4227], ["N", 0.9511, 0.0914, 0.6901], ["O", 0.5857, 0.6369, 0.618], ["O", 0.7523, 0.2115, 0.8646], ["Zr", 0.9513, 0.4155, 0.3313], ["O", 0.6476, 0.2622, 0.1217], ["O", 0.6081, 0.4551, 0.8449], ["Zr", 0.1701, 0.1928, 0.3672], ["Zr", 0.3857, 0.9428, 0.6414], ["O", 0.5685, 0.7864, 0.151], ["O", 0.1553, 0.3894, 0.3647], ["O", 0.5757, 0.6462, 0.3699], ["O", 0.0817, 0.9023, 0.2205], ["N", 0.2823, 0.5727, 0.5208], ["O", 0.7894, 0.3711, 0.6466], ["O", 0.5632, 0.3482, 0.3363], ["O", 0.0432, 0.5359, 0.2263], ["O", 0.8307, 0.6337, 0.6019], ["Zr", 0.7175, 0.7298, 0.7212], ["O", 0.6667, 0.9899, 0.9254], ["Zr", 0.1902, 0.4024, 0.5814], ["La", 0.1836, 0.4744, 0.93], ["O", 0.7137, 0.1396, 0.6382], ["Zr", 0.651, 0.0052, 0.5072], ["N", 0.4912, 0.0137, 0.0979], ["Zr", 0.9243, 0.496, 0.7016], ["O", 0.8849, 0.0726, 0.2039], ["O", 0.1044, 0.8182, 0.7431], ["O", 0.0101, 0.8488, 0.0129], ["Zr", 0.5153, 0.8774, 0.9581], ["O", 0.8404, 0.6186, 0.8285], ["O", 0.0156, 0.5109, 0.5136], ["Zr", 0.3279, 0.1127, 0.1396], ["O", 0.0829, 0.5822, 0.745], ["O", 0.5006, 0.8811, 0.4849], ["O", 0.1268, 0.2595, 0.9247], ["O", 0.4174, 0.2453, 0.0435], ["O", 0.4057, 0.7605, 0.6843], ["O", 0.8514, 0.8512, 0.8008], ["O", 0.9359, 0.0779, 0.9375], ["La", 0.7838, 0.4829, 0.0171], ["O", 0.2334, 0.047, 0.6785], ["O", 0.4256, 0.9638, 0.8257], ["Zr", 0.2173, 0.8759, 0.3621], ["O", 0.5962, 0.5367, 0.1397], ["O", 0.8149, 0.0799, 0.435], ["N", 0.8236, 0.5678, 0.3526], ["Zr", 0.4619, 0.231, 0.4433], ["O", 0.6889, 0.8836, 0.3419], ["O", 0.9398, 0.8568, 0.5176], ["Zr", 0.8806, 0.2189, 0.5619], ["O", 0.3767, 0.5053, 0.2613]]}, "structure_after_r2scan": {"lattice_angstrom": [[10.952, 0.012, 0.122], [0.012, 11.143, 0.125], [0.122, 0.125, 10.932]], "sites_fractional": [["La", 0.6583, 0.484, 0.467], ["O", 0.5867, 0.1074, 0.3468], ["O", 0.9057, 0.7887, 0.2846], ["O", 0.4828, 0.0899, 0.57], ["Zr", 0.7654, 0.2104, 0.2635], ["Zr", 0.6304, 0.3021, 0.7346], ["Zr", 0.0551, 0.7246, 0.1576], ["Zr", 0.9351, 0.9624, 0.3495], ["O", 0.6026, 0.7175, 0.8672], ["O", 0.1416, 0.1544, 0.1933], ["O", 0.869, 0.3464, 0.1827], ["Zr", 0.0466, 0.0357, 0.0709], ["O", 0.4118, 0.7218, 0.0057], ["O", 0.9322, 0.4047, 0.8728], ["O", 0.3528, 0.2485, 0.2733], ["Zr", 0.5918, 0.1461, 0.9895], ["Zr", 0.4733, 0.5699, 0.9063], ["N", 0.0988, 0.0252, 0.436], ["Zr", 0.4563, 0.7097, 0.4942], ["Zr", 0.7858, 0.0239, 0.782], ["O", 0.1124, 0.7196, 0.3774], ["O", 0.6788, 0.9074, 0.6622], ["O", 0.5162, 0.1947, 0.8297], ["O", 0.8231, 0.6684, 0.0941], ["Zr", 0.4355, 0.6617, 0.1799], ["Zr", 0.0768, 0.9561, 0.6175], ["O", 0.5348, 0.3324, 0.5798], ["O", 0.3416, 0.0159, 0.3099], ["Zr", 0.211, 0.5601, 0.3371], ["Zr", 0.9656, 0.2277, 0.8376], ["La", 0.3016, 0.1628, 0.8305], ["O", 0.3895, 0.7869, 0.3175], ["O", 0.2653, 0.3562, 0.7426], ["O", 0.2821, 0.2529, 0.5109], ["Zr", 0.4677, 0.3718, 0.1645], ["Zr", 0.5229, 0.9308, 0.2742], ["O", 0.2247, 0.0347, 0.0085], ["Zr", 0.9747, 0.7484, 0.8809], ["O", 0.0629, 0.63, 0.992], ["N", 0.2441, 0.8442, 0.5474], ["Zr", 0.735, 0.7163, 0.2461], ["O", 0.3658, 0.464, 0.0207], ["O", 0.0208, 0.3205, 0.6597], ["O", 0.7874, 0.3198, 0.408], ["O", 0.3203, 0.5892, 0.8147], ["Zr", 0.9378, 0.6801, 0.452], ["Zr", 0.2356, 0.6837, 0.675], ["O", 0.237, 0.685, 0.1819], ["O", 0.9952, 0.2482, 0.4099], ["N", 0.9485, 0.0897, 0.6873], ["O", 0.6003, 0.6526, 0.5943], ["O", 0.754, 0.2091, 0.8615], ["Zr", 0.9495, 0.423, 0.3301], ["O", 0.6468, 0.261, 0.1196], ["O", 0.6072, 0.4492, 0.8438], ["Zr", 0.1687, 0.1977, 0.3681], ["Zr", 0.3859, 0.9402, 0.6432], ["O", 0.5802, 0.7943, 0.1516], ["O", 0.1545, 0.3913, 0.3682], ["O", 0.5683, 0.6447, 0.344], ["O", 0.09, 0.9114, 0.2233], ["N", 0.2883, 0.5742, 0.523], ["O", 0.7901, 0.3739, 0.6441], ["O", 0.5562, 0.3527, 0.3302], ["O", 0.0464, 0.5483, 0.2317], ["O", 0.8388, 0.638, 0.6078], ["Zr", 0.7159, 0.7313, 0.7207], ["O", 0.6654, 0.9861, 0.9273], ["Zr", 0.1905, 0.4051, 0.5912], ["La", 0.1738, 0.4607, 0.9246], ["O", 0.7122, 0.1423, 0.6354], ["Zr", 0.6517, 0.0108, 0.5087], ["N", 0.4907, 0.0098, 0.0981], ["Zr", 0.9247, 0.4948, 0.6988], ["O", 0.8875, 0.079, 0.2009], ["O", 0.0914, 0.7968, 0.7433], ["O", 0.0088, 0.8565, 0.0211], ["Zr", 0.5175, 0.8693, 0.9607], ["O", 0.8455, 0.617, 0.8313], ["O", 0.0096, 0.5114, 0.5046], ["Zr", 0.3262, 0.1076, 0.1413], ["O", 0.1031, 0.5458, 0.7214], ["O", 0.5047, 0.8876, 0.4847], ["O", 0.1173, 0.2424, 0.9259], ["O", 0.4185, 0.2338, 0.0405], ["O", 0.4099, 0.7584, 0.6753], ["O", 0.8434, 0.8511, 0.803], ["O", 0.9317, 0.0717, 0.9342], ["La", 0.7796, 0.4847, 0.0139], ["O", 0.229, 0.0375, 0.6865], ["O", 0.425, 0.9519, 0.8269], ["Zr", 0.2196, 0.8799, 0.3665], ["O", 0.569, 0.5334, 0.0991], ["O", 0.8158, 0.0848, 0.432], ["N", 0.8205, 0.5753, 0.3509], ["Zr", 0.4602, 0.2324, 0.4434], ["O", 0.6971, 0.891, 0.342], ["O", 0.9369, 0.8592, 0.5155], ["Zr", 0.88, 0.2201, 0.5575], ["O", 0.3731, 0.5058, 0.2637]]}, "run_times": ["r²SCAN and HSE06 on the channel's crystal in our DFT code (4 atoms): 11 s on 16 vCPUs (Intel Xeon).", "melt, quench and vibrations of the glass with PET-MAD, 6 runs (100 atoms): 1,982 to 2,131 s each on 4 vCPUs (AMD EPYC).", "r²SCAN relaxation of the glass in our DFT code, 6 runs (100 atoms): 198 to 574 s each on 16 vCPUs (AMD EPYC, Intel Xeon).", "levels of the glass in our DFT code, once with HSE06 and twice with dielectric-dependent PBE0, 6 runs (100 atoms): 245 to 696 s each on 16 vCPUs (AMD EPYC, Intel Xeon).", "melt and quench of the insulator on the channel with PET-MAD, 10 runs (282 atoms): 666 to 2,297 s each on 16 vCPUs (AMD EPYC, Intel Xeon).", "r²SCAN relaxation of the stack in our DFT code, 10 runs (372 atoms): 451 to 1,053 s each on 16 vCPUs (AMD EPYC, Intel Xeon)."]}